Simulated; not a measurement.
{"property": "adsorption energy", "adsorbate": "SiH3(NMe2)", "adsorbate_name": "(dimethylamino)silane", "adsorbate_formula": "C2H9NSi", "surface": "bare monoclinic ZrO₂(001)", "series": ["Adsorption of SiH3(NMe2) on monoclinic ZrO₂(001), changing how the surface is ended"], "definition": "The energy of the slab with one adsorbate, less those of the relaxed clean slab and the free adsorbate, so that a negative one means binding. It has no zero-point, thermal or spin–orbit term.", "method": "Plane-wave PAW DFT, with a dipole correction and Gaussian smearing of 0.01 eV, extrapolated to none. r²SCAN+rVV10 relaxed the slabs at a cutoff of 570 eV with the Γ point. rev-vdW-DF2, RPBE-D3, HSE06-D3 and ωB97M-V are self-consistent single points on those structures, at 510 eV (570 for ωB97M-V). D3 is the dftd3 library's, with zero damping for RPBE and Becke–Johnson damping for HSE06. The free adsorbate is in a box, at Γ, relaxed from a conformer that the learned potential OrbMol chose. The DFT code's cutoffs are the middle of a smooth edge, and its single points have its search for lower electronic states. The slab's runs have no spin, and that with the adsorbate was tested for a magnetic state.", "slab": "The slab was cut from the bulk crystal, with 4 trilayers, of which the lowest is held. Its back is bare and relaxed. Its cell has 64 O and 32 Zr, and one adsorbate on one side, which is 0.93 per nm².", "search": "The learned potential PET-MAD with D3 and another learned potential proposed poses from 240 starts and 48 further moves. DFT took a few steps in 13 trials, and went on to relax 6. The search was for the whole molecule, and didn't look for its reactions, whose products may lie much lower. Starts were put in contact, so a barrier may lie between the gas and a structure here.", "known_errors": "Against 25 measured energies of small molecules on bare MgO, TiO₂ and ZnO, r²SCAN+rVV10 passed our check. It missed them by 0.12 eV on average (20% of their mean), always binding too strongly, and changes between like cases by 0.08 eV (23%). The other methods' errors in the energies were 9% in rev-vdW-DF2, 17% in RPBE-D3, 24% in HSE06-D3 and 19% in ωB97M-V. None of those adsorbates had Si, so this case counts as unchecked. In 76 adsorptions of molecules on silicon and, less often, its oxide and nitride, mostly weak ones, the mean differences from our values corrected to CCSD(T) were 8% (0.05 eV) for r²SCAN+rVV10, 10% for rev-vdW-DF2, 12% for ωB97M-V, 15% for RPBE-D3 and 17% for HSE06-D3. In 70 random cases, two searches that were at least as thorough as this one differed by over 0.05 eV in five (by up to 1.2 eV, or about 50%), and in a sixth only one of them found a minimum with the molecule whole. So a lower structure is missed in a few per cent or more. In 25 cases, 1.3 to 2 times the area moved the energy by 0.02 eV on average (1%), and 0.19 at most. In 27 cases on nine crystalline faces, a slab half as thick again moved it by 0.01 eV on average (1%) and 0.08 at most, but on rutile TiO₂(110) the thickness moved it by up to 0.3 eV (12%).", "notes": ["The energies here count from a higher, metastable form."], "adsorption_energy_eV": {"r²SCAN+rVV10": -2.14, "rev-vdW-DF2": -1.64, "RPBE-D3": -1.26, "HSE06-D3": -2.39, "ωB97M-V": -2.18}, "agreement": "The 5 functionals agree on the sign. They span 1.13 eV, or 53% of r²SCAN+rVV10's value.", "lower_product_from_another_start": {"about": "So in r²SCAN+rVV10 the whole adsorbate is at best metastable. The barrier to this wasn't calculated and may be high, and other products may lie lower.", "binding": "It is split into C2H8NSi (bonded to the surface's O and Zr) and H (bonded to the surface's Zr). Within the adsorbate 1 Si–H bond opened. Within the slab 1 Zr–O bond opened and 1 Zr–O bond formed.", "energy_from_the_same_zero_eV": {"r²SCAN+rVV10": -2.77, "rev-vdW-DF2": -2.35, "RPBE-D3": -2.02, "HSE06-D3": -3.01, "ωB97M-V": -2.96}}, "log10_of_the_desorption_rate_per_s": {"about": "Only an estimate, which takes the binding energy for the barrier. Its prefactor of 1e16 per second is assumed, and could be off by two or three powers of ten. Each 0.1 eV of error in the energy is about another, and r²SCAN+rVV10 mostly binds too strongly, so the true rate is probably higher, and may lie outside the range. A reaction may come first.", "150 °C": {"r²SCAN+rVV10": -9, "range_over_the_functionals": [-12, 1]}, "300 °C": {"r²SCAN+rVV10": -3, "range_over_the_functionals": [-5, 5]}}, "in_r²SCAN+rVV10": {"geometry": {"about": "A bond here is a distance within 0.4 Å of the sum of two covalent radii, or 0.3 Å with H.", "binding": "Its N is bonded to 1 Zr of the surface; its Si is bonded to 2 O of the surface; 1 of its H is bonded to 2 Zr of the surface; 1 of its H is bonded to 1 Zr of the surface.", "bonds_to_the_surface": {"adsorbate N (which had bonds to 2 C and 1 Si) to surface Zr (which had bonds to 5 O)": {"ang": [2.31], "bond_index_ICOBI": [0.43]}, "adsorbate Si (which had bonds to 3 H and 1 N) to surface O (which had bonds to 2 Zr)": {"ang": [1.73, 1.82], "bond_index_ICOBI": [0.53, 0.55]}, "adsorbate H (which had bonds to 1 Si) to surface Zr (which had bonds to 5 O)": {"ang": [2.03], "bond_index_ICOBI": [0.24]}, "adsorbate H (which had bonds to 1 Si) to surface Zr (which had bonds to 6 O)": {"ang": [2.14, 2.15], "bond_index_ICOBI": [0.21, 0.3]}}, "height_of_its_lowest_Si_over_the_outermost_O_ang": 0.9, "its_most_changed_bonds_free_and_adsorbed_ang": {"Si–H": [[1.483, 1.744], [1.496, 1.718], [1.483, 1.498]], "Si–N": [[1.717, 1.867]], "C–N": [[1.45, 1.474], [1.45, 1.466]]}, "angles_free_and_adsorbed_deg": {"at its bonded N": [[112.9, 120.3, 120.3], [109.8, 112.4, 116.6]]}, "largest_move_in_the_slab_but_for_H_ang": {"O": 0.75}, "shortest_distance_to_its_periodic_images_ang": 5.61}, "parts_of_the_energy_eV": {"straining_the_slab": 2.6, "straining_the_adsorbate": 3.88, "between_its_periodic_images_without_the_slab": 0.0, "joining_the_two_in_those_shapes": -8.62}, "rVV10's_term_within_the_whole_eV": -0.54, "bader_charges_e": {"net_on_the_adsorbate's_atoms": 0.39, "at_its_closest_bonds_before_and_after": {"adsorbate N (which had bonds to 2 C and 1 Si)": [-1.54, -1.43], "surface Zr (which had bonds to 5 O)": [2.61, 2.6], "adsorbate Si (which had bonds to 3 H and 1 N)": [2.9, 3.06], "surface O (which had bonds to 2 Zr)": [-1.3, -1.49]}}, "dipole_of_the_free_adsorbate_debye": 1.03, "shift_of_the_vacuum_level_on_adsorption_eV": -0.37, "other_relaxed_structures": [{"binding": "Its Si is bonded to 1 O and 1 Zr of the surface; 3 of its H are each bonded to 1 Zr of the surface. Within the slab 1 Zr–O bond opened and 1 Zr–O bond formed.", "closest_bonds": ["adsorbate Si (which had bonds to 3 H and 1 N) to surface O (which had bonds to 2 Zr), 1.67 Å", "adsorbate H (which had bonds to 1 Si) to surface Zr (which had bonds to 5 O), 2.04 Å"], "energy_from_the_same_zero_eV": -2.04}], "structure": {"about": "In Å, from the slab's nearest atom, with z along the outward normal.", "cell_ang": [[10.255, 0.0, 0.0], [0.0, 10.464, 0.0], [0.0, 0.0, 31.0]], "adsorbate": ["Si 0.72 0.37 1.53", "H 1.37 0.43 2.87", "H 2.14 -0.50 1.01", "H 0.47 -1.32 1.72", "C -1.86 -0.03 2.51", "N -0.96 1.03 2.03", "C -0.96 2.15 2.98", "H -2.85 0.38 2.73", "H -1.48 -0.53 3.41", "H -1.95 -0.84 1.76", "H -1.97 2.56 3.06", "H -0.62 1.83 3.97", "H -0.30 2.94 2.63"], "nearest_atoms_of_the_slab": ["O 0.00 0.00 0.00", "O 1.57 1.84 0.87", "Zr 3.24 0.77 -0.13", "Zr 1.08 -1.84 -0.27", "Zr -1.95 1.06 -0.04", "O 2.57 -0.70 -1.35", "O -3.25 2.29 0.84", "O -3.10 -3.02 0.83", "O 2.18 -3.22 0.80", "O 4.84 -0.35 0.45", "O -0.37 4.88 0.58", "O -2.65 -0.57 -1.16", "O -0.58 -2.94 -0.76", "Zr 0.76 3.54 -0.30", "O -0.77 2.40 -0.85", "Zr -4.22 -1.75 -0.36", "O 2.09 1.88 -1.77", "O 0.23 -1.09 -2.30", "Zr -1.87 -4.26 -0.09"]}}, "orbital_levels_from_the_vacuum_eV": {"about": "A thin slab's edges differ from a thick crystal's, and may be those of either face. An empty level within 1.2 eV of the vacuum is left out.", "r²SCAN+rVV10": {"clean_slab_over_the_whole_zone": {"highest_filled": -7.34, "lowest_empty": -3.36}, "free_adsorbate": {"highest_filled": -5.36}, "with_the_adsorbate_on_the_mesh": {"highest_filled": -6.18, "lowest_empty": -2.99, "shares_of_those_on_the_adsorbate": [0.53, 0.0]}}, "HSE06": {"clean_slab_over_the_whole_zone": {"highest_filled": -8.05, "lowest_empty": -2.99}, "free_adsorbate": {"highest_filled": -6.06}, "with_the_adsorbate_on_the_mesh": {"highest_filled": -6.74, "lowest_empty": -2.62, "shares_of_those_on_the_adsorbate": [0.57, 0.0]}}}, "runs_below": "They are those on the slab with its adsorbate, and any that ran out of memory. The references' had like inputs, and are left out with their warnings. The first steps were stopped after six on purpose, which the DFT code can call a failure.", "run_times": ["relaxations with a learned potential, and not DFT (109 atoms): 15 s on one shared H100.", "search for poses with the learned potential PET-MAD-S 1.6.0 and D3 (109 atoms): 1,496 s on 16 vCPUs (AMD EPYC).", "r²SCAN+rVV10 first steps from several poses in the DFT code, 4 runs (109 atoms): 157 to 633 s each on 8 vCPUs (AMD EPYC, Intel Xeon).", "r²SCAN+rVV10 relaxation, 6 runs (109 atoms): 80 to 265 s each on 8 vCPUs (AMD EPYC, Intel Xeon).", "r²SCAN+rVV10 single point, 3 runs (109 atoms): 205 to 388 s each on 8 vCPUs (AMD EPYC, Intel Xeon).", "rev-vdW-DF2 and RPBE single points, 2 runs (109 atoms): 33 to 35 s each on 8 vCPUs (AMD EPYC).", "HSE06 single point, 2 runs (109 atoms): 302 to 377 s each on 8 vCPUs (AMD EPYC).", "ωB97M-V single point (109 atoms): 1,278 s on 8 vCPUs (AMD EPYC).", "run in the DFT code that needed more memory: 655 s on 8 vCPUs (AMD EPYC).", "ωB97M-V single point (109 atoms): 2,042 s on 16 vCPUs (Intel Xeon)."]}